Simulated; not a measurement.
{"formula": "ZrTi3N4", "space_group": "Pm-3m", "property": "electric field gradients and quadrupole couplings", "method": {"name": "r²SCAN", "program": "dft", "known_error": "In our tests on 74 crystals, 83 quadrupole couplings of various elements lay typically 10% from the measured ones, and within 25% four times in five, though small ones can be far off."}, "notes": ["The gradients are for atoms at rest. Vzz is the tensor's principal value of largest size. A coupling is the size of eQVzz/h, for the isotope's tabulated quadrupole moment Q (Stone, IAEA, INDC(NDS)-0833, 2021). A site's number counts its element's sites in the structure's order."], "caution": "Some of these results are doubtful; see the notes after them.", "structure": {"cell": {"a": 4.343}, "sites": [["Zr", "1a", 0, 0, 0], ["Ti", "3c", 0, 0.5, 0.5], ["N", "1b", 0.5, 0.5, 0.5], ["N", "3d", 0.5, 0, 0]], "relaxed_in": "r²SCAN", "starting_structure": "an ordered model of a disordered alloy, made by putting other elements into a structure from the Materials Project or the Crystallography Open Database and relaxing it with the learned potential PET-OMat"}, "values": {"sites": {"Zr": {"Vzz_1e21_V_per_m2": 0.0}, "Ti": {"Vzz_1e21_V_per_m2": 0.43, "asymmetry": 0.0, "isotope": "49Ti", "quadrupole_coupling_size_MHz": 2.57, "highest_NQR_line_MHz": 0.55}, "N1": {"Vzz_1e21_V_per_m2": 0.0}, "N2": {"Vzz_1e21_V_per_m2": -1.97, "asymmetry": 0.0, "Vzz_axis": "along ⟨100⟩ (towards a neighbouring Zr)", "isotope": "14N", "quadrupole_coupling_size_MHz": 0.974, "highest_NQR_line_MHz": 0.73}}}, "ground_state": {"method": "r²SCAN", "program": "dft", "energy_above_hull_meV_per_atom": 74, "magnetic_order": "none"}, "notes_on_the_results": {"notes": ["By Löwdin's projections, N2's p orbital along the axis of Vzz holds 1.46 electrons, and the two across it 1.42 each on average. These counts move charge from anions to cations, so they compare only between sites with like neighbours, and to about 0.03 electron. In our tests an imbalance of under 0.2 electron followed the gradient poorly.", "At Ti, a coarser mesh of k-points may change the gradient by up to a quarter, or by 0.04 × 10²¹ V/m² where it is small."]}, "run_times": {"this_property": ["r²SCAN single point with electric field gradients, 2 runs (8 atoms): 6 s (2,916 k-points) and 11 s (5,324 k-points) on 4 vCPUs (AMD EPYC).", "r²SCAN single point (8 atoms, 1,024 k-points): 5 s on 4 vCPUs (AMD EPYC).", "Together these used 88 vCPU-seconds."]}}